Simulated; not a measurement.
{"formula": "CaBiFe2O6", "space_group": "R3", "property": "magnetic moments under pressure", "method": {"name": "r²SCAN+U (U = 2.5 eV on Fe), from cells of slightly less and more volume with the shape and atoms relaxed, at 0 K", "program": "dft", "known_error": "In our tests of r²SCAN on three strongly magnetic metals, the net moment's fall with pressure was within 12% of the measured one in two of them, but three times too small in YFe₂, and in 29 crystals whose d ln m/d ln V was 1 or more, another meta-GGA found no magnetic order in half, and typically differed by a factor of two in the rest."}, "notes": ["The values leave out spin–orbit coupling.", "The remaining notes are on the crystal's structure and ground state.", "r²SCAN+U can choose the wrong magnetic order, or give one to a crystal that really has none."], "caution": "The crystal's structure or ground state is in some doubt; see the notes after the results.", "structure": {"cell": {"a": 5.467, "c": 13.859}, "sites": [["Ca", "3a", 0, 0, 0], ["Bi", "3a", 0, 0, 0.4891], ["Fe", "3a", 0, 0, 0.2705], ["Fe", "3a", 0, 0, 0.7699], ["O", "9b", 0.008, 0.404, 0.5333], ["O", "9b", 0.0202, 0.5964, 0.0373]], "relaxed_in": "r²SCAN+U (U = 2.5 eV on Fe)", "starting_structure": "a calculated one from the Alexandria database"}, "values": {"log_moment_slope_with_log_volume": 0.2, "hydrostatic_bulk_modulus_GPa": 136}, "ground_state": {"method": "r²SCAN+U", "program": "dft", "energy_above_hull_meV_per_atom": 38, "magnetic_order": "ferrimagnetic"}, "notes_on_the_results": {"notes": ["With 2% less and more volume (steps of 0.02 in ln V), and the shape and atoms relaxed, in the same magnetic order, the pressure changes by +2.82 and −2.61 GPa, which is a bulk modulus of 136 GPa. Each 1% of volume changes a by 0.22% and c by 0.57%.", "The integral of the spin density's size, which is 0.96 μB per atom, changes by −0.41% when squeezed and by +0.39% when stretched, so d ln m/d ln V is 0.20. The net moment changes by −0.009 and +0.010 μB per formula unit.", "The remaining notes are on the crystal's structure and ground state.", "The Fe ions lie on a symmetry axis and, by a rough count from the net moment, may have their d level partly filled, and no run started from a Jahn–Teller distortion that alternates from ion to ion. So r²SCAN+U could have missed a gap that needs such a distortion, or an order of the orbitals or charges.", "The crystal comes out as a metal with its U, which suits insulators: a U favours moments, and an order of charges or orbitals that would open a gap can be missed."]}, "run_times": {"this_property": ["r²SCAN+U relaxation in a fixed cell, 5 runs (10 atoms, 9×9×9 k-mesh, spin-polarised): from 33 s (4 steps) to 66 s (6 steps) on 16 vCPUs (AMD EPYC), summing to 3.8 min."]}}